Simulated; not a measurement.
{"formula": "RbNiF3", "space_group": "Pm-3m", "property": "surface energy and band edges", "of": {"face": "(2 1 0)", "termination": "half a plane of RbF, with NiF2 at 0.91 Å beneath it as cut"}, "method": {"name": "r²SCAN+U (U = 2.4 eV on Ni) on a slab, with HSE06 for the band edges that are marked so", "program": "dft", "known_error": "Magnets with a gap are untested, and on ten faces of other crystals ionisation energies were on average 0.8 eV too low in r²SCAN and 0.4 eV off in HSE06, and up to 1.7 and 1.1 too low. No slab in those tests had a U."}, "notes": ["The slab was started in the crystal's magnetic order, and no other was tried at the face.", "The band edges are the crystal's own, and leave out the face's states in the gap.", "The moments are sizes, for each element's outermost atoms, however deep those lie. Each is within a sphere whose radius is about 0.4 of its atom's shortest bond, so a change in that bond at the face changes the value by that alone.", "The cut leaves half of one plane on each side, and a face that ends in a whole plane can have very different values.", "The cut breaks 26.9 Rb–F (2.88 Å) and 8.1 Ni–F (2.04 Å) bonds per nm², for the two new faces together.", "With a U, the d or f electrons at a face may have several states, and no other was sought.", "The slab is bare and stoichiometric. A learned potential (PET-OMat) chose its cut and starting positions, from which r²SCAN+U relaxed it, with its middle held. A reconstruction may have been missed.", "The remaining notes are on the crystal's structure and ground state.", "In our tests on five chlorides and bromides, the gap in r²SCAN with a U was up to 1.5 eV too narrow. We have tested no fluoride, whose gap may be several eV too narrow.", "r²SCAN+U can choose the wrong magnetic order, or give one to a crystal that really has none."], "structure": {"cell": {"a": 4.078}, "sites": [["Rb", "1a", 0, 0, 0], ["Ni", "1b", 0.5, 0.5, 0.5], ["F", "3c", 0, 0.5, 0.5]], "relaxed_in": "r²SCAN+U (U = 2.4 eV on Ni)", "starting_structure": "a calculated one from the Materials Cloud three-dimensional crystals database, as copied in the data set Massive Atomic Diversity", "slab": {"atoms": 90, "thickness_A": 16.4, "surface_cell": {"a": 8.16, "b": 9.99, "gamma": 114.1}}}, "values": {"surface_energy_J_per_m2": 0.77, "ionisation_energy_eV": 6.7, "electron_affinity_eV": 1.69, "ionisation_energy_hse06_eV": 7.31, "electron_affinity_hse06_eV": 1.16, "gap_at_face_eV": 3.26, "filled_surface_states_above_valence_top_eV": 0.5, "empty_surface_states_below_conduction_bottom_eV": 1.24, "tensile_surface_stress_averaged_over_directions_N_per_m": 0.0, "outer_atoms_move_out_from_slab_middle_A": {"Rb": -0.04, "F": 0.03}, "moment_within_spheres_of_topmost_atoms_μB": {"Ni": 1.65}, "their_moment_within_spheres_in_the_crystal_μB": {"Ni": 1.75}}, "ground_state": {"method": "r²SCAN+U", "program": "dft", "energy_above_hull_meV_per_atom": 0, "magnetic_order": "antiferromagnetic"}, "notes_on_the_results": {"notes": ["Another cut of this face gives 0.81 J/m², as the mean of its two sides."]}, "run_times": {"this_property": ["The learned potential PET-OMat, first guess at the structure, which DFT may not use (10 atoms): 8 s on 4 vCPUs (AMD EPYC).", "The learned potential PET-OMat, screening and relaxations of candidate slabs, 3 runs (at most 96 atoms): from 60 s (1 face) to 2.2 min (7 faces) on 16 vCPUs, summing to 4.5 min.", "r²SCAN+U single point, 12 runs (spin-polarised, cell with vacuum): from 23 s (50 atoms, 16 k-points) to 3.1 min (90 atoms, 9 k-points) on 16 vCPUs (AMD EPYC), summing to 13 min.", "r²SCAN+U single point, 5 runs (spin-polarised): from 10 s (10 atoms, 96 k-points) to 40 s (30 atoms, 16 k-points, cell with vacuum) on 4 vCPUs (AMD EPYC), summing to 2.0 min.", "r²SCAN+U relaxation in a fixed cell, 8 runs (spin-polarised, cell with vacuum): from 13 s (30 atoms, 9 k-points, 4 steps) to 1.8 min (90 atoms, 4 k-points, 5 steps) on 16 vCPUs (AMD EPYC), summing to 7.2 min.", "r²SCAN+U single point with band energies, 4 runs (spin-polarised, cell with vacuum): from 50 s (50 atoms, 16 k-points, bands at 17 k-points) to 5.3 min (90 atoms, 9 k-points, bands at 15 k-points) on 16 vCPUs (AMD EPYC), summing to 12 min.", "r²SCAN+U single point with band energies (10 atoms, 4×4×4 k-mesh, bands at 1 k-point, spin-polarised): 7 s on 4 vCPUs (AMD EPYC).", "HSE06 single point with band energies (10 atoms, 4×4×4 k-mesh, bands at 1 k-point, spin-polarised): 19 s on 16 vCPUs (AMD EPYC).", "HSE06 single point, 4 runs (spin-polarised, cell with vacuum): from 1.8 min (30 atoms, 9 k-points) to 4.6 min (60 atoms, 4 k-points) on 16 vCPUs (AMD EPYC), summing to 14 min.", "Together these used 14 vCPU-hours.", "These runs were for 4 cuts of its faces together."]}}